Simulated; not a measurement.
{"formula": "Mg2Ir5GaB2", "space_group": "P4/mbm", "property": "Mössbauer parameters", "of": {"nucleus": "193Ir"}, "method": {"name": "r²SCAN", "program": "dft", "known_error": "These runs use's own PAW data, which differ from the ground state's."}, "notes": ["Spin–orbit coupling is left out, which can move the gradients at and beside Ir. In our tests it moved some heavy elements' by next to nothing, and Bi's in Bi₂Se₃ by over half.", "Where the asymmetry is near 1, the signs and Vzz's axis say little."], "caution": "Some of these results are doubtful; see the notes after them.", "values": {"sites": {"Ir1": {"isomer_shift_mm_per_s": -0.2, "quadrupole_splitting_mm_per_s": -1.48, "Vzz_1e21_V_per_m2": -8.57, "asymmetry": 0.89, "Vzz_axis": "at right angles to c"}, "Ir2": {"isomer_shift_mm_per_s": -0.58, "quadrupole_splitting_mm_per_s": null}}, "mean_isomer_shift_mm_per_s": -0.51}, "structure": {"cell": {"a": 9.399, "c": 2.926}, "sites": [["Mg", "4g", 0.1762, 0.6762, 0], ["Ir", "2c", 0, 0.5, 0.5], ["Ir", "8j", 0.0717, 0.2147, 0.5], ["Ga", "2a", 0, 0, 0], ["B", "4g", 0.3742, 0.8742, 0]], "relaxed_in": "r²SCAN", "starting_structure": "a calculated one from the Materials Project"}, "ground_state": {"method": "r²SCAN", "program": "dft", "energy_above_hull_meV_per_atom": 0, "magnetic_order": "none"}, "notes_on_the_results": {"notes": ["The parameters are for atoms at rest. Velocities are for the γ ray of 73 keV. The splitting has the sign of eQVzz, for the ground level's tabulated quadrupole moment Q of +751 mb (Stone, IAEA, INDC(NDS)-0833, 2021). A site's number counts its element's sites in the structure's order.", "At Ir1, a coarser mesh of k-points changes the quadrupole splitting by 0.13 mm/s.", "At Ir2 the quadrupole splitting comes out as 0.92 mm/s in size. That isn't given as a value, since a coarser mesh of k-points changes it by 0.22 mm/s.", "By Löwdin's projections in the DFT code, Ir1's d orbitals hold 8.06 electrons, and dxy + dx²−y² − (dxz + dyz)/2 − dz² is +0.31, with z along the axis of Vzz. These counts move charge from anions to cations, so they compare only between sites with like neighbours, and to about 0.03 electron. A positive imbalance makes Vzz more positive, but uneven p orbitals, which aren't counted, often outweigh it.", "The isomer shift is against Ir metal, from the density at the nucleus by a straight line that is fitted to the measured shifts of 7 sites. So few sites make the known error itself unsure, and five of them are complex ions, which we calculated in salts of our own choice."]}, "run_times": {"this_property": ["r²SCAN single point with electric field gradients (20 atoms, 700 k-points): 2.0 min on 4 vCPUs (Intel Xeon).", "r²SCAN single point with electric field gradients on a coarser k-mesh as a check (20 atoms, 352 k-points): 51 s on 4 vCPUs (Intel Xeon).", "r²SCAN single point (20 atoms, 352 k-points): 18 s on 16 vCPUs (AMD EPYC).", "Together these used 16 vCPU-minutes."]}}